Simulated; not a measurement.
{"series": "MoO2I2* + B* → MoO2I* + BI* on Mo(321)", "what_changes": "the layer that covers the face", "about": "These values are gathered from the members' own records, and the series may have further members that aren't given here. A pair of members is compared in the methods that have both. The methods disagree on it if two put it in opposite orders, each by more than any stated margin, and it's otherwise too close to tell if one is within that margin. Signs are counted likewise. A percentage is null where the mean size is within the margin. Agreement between methods doesn't show that they're right.", "quantities": [{"quantity": "the top above the reactants, in eV", "methods_and_checks": ["Plane-wave PAW DFT. rev-vdW-DF2 made the structures and vibrations, from starts that learned potentials proposed, and r²SCAN+rVV10, optB88-vdW and RPBE are single points on those structures. optB88-vdW is close kin to rev-vdW-DF2, so their agreement shows little. RPBE has no dispersion, so it binds large fragments too weakly, to the slab and to each other. A star marks what is adsorbed. Energies are electronic, with no zero-point energy unless they say so. PET-MAD ran with D3 dispersion. A covered cell keeps its whole layer, and no barrier to getting through that is counted. Against 15 barriers of small molecules on Ru, Rh, Ir and NiAl, derived from measurements (three are those of functionals that match molecular beams, one of them RPBE), the mean absolute error was 0.41 eV (46% of the mean size) in rev-vdW-DF2, 0.50 (55%) in r²SCAN+rVV10, 0.35 (39%) in optB88-vdW and 0.16 (18%) in RPBE. On average rev-vdW-DF2 put the 7 from the gas 0.56 eV (77%) too low, the 5 splittings on the surface 0.29 eV (31%) too low and the 3 recombinations 0.28 eV (22%) too high. In rev-vdW-DF2, 29 differences between them of over 0.2 eV (0.87 on average) were 58% off, and 86% had the right sign. So rev-vdW-DF2 missed our pass mark (0.2 eV and 25%, with differences under 50% off and 85% right in sign). RPBE met it. Trends between faces are barely tested. No measured case had a halogen, a precursor or a large ligand, or was on Mo or a silicide. That check is of clean faces. Among spectators only two values were checked, water's binding among O on Ru and CO's barrier to burning among O on Rh (with 0.44 of a layer, against the measured 0.5), and the mean absolute error was 0.18 eV (20% of the mean size) in rev-vdW-DF2, 0.33 (37%) in r²SCAN+rVV10, 0.18 (21%) in optB88-vdW and 0.27 (30%) in RPBE. These are too few for a pass."], "members": [{"member": "none", "note": "On the lowest proposed path DFT couldn't converge this step's saddle, so the barrier is only an estimate, which may be too high or too low.", "r²SCAN+rVV10": 0.53, "optB88-vdW": 0.43, "RPBE": 0.3}, {"member": "B*, 18 in the cell, or 16.2 a nm²", "note": "Its own record lists doubts.", "rev-vdW-DF2": 0.73, "r²SCAN+rVV10": 0.8, "optB88-vdW": 0.62, "RPBE": 0.18}]}]}